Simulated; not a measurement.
{"series": "Core levels of the products of the adsorption of compounds of Ti on Si(100)-(2×1), with one Cl on each dimer atom", "what_changes": "the ligands", "about": "These values are gathered from the members' own records, and the series may have further members that aren't given here. A pair of members is compared in the methods that have both. The methods disagree on it if two put it in opposite orders, each by more than any stated margin, and it's otherwise too close to tell if one is within that margin. Signs are counted likewise. A percentage is null where the mean size is within the margin. Agreement between methods doesn't show that they're right.", "quantities": [{"quantity": "Ti 2p3/2 binding energy from the clean face's vacuum level, in eV", "methods_and_checks": ["Plane-wave PAW DFT in VASP 6.6.1, as the difference of total energies with and without a core hole, corrected on a surface for the hole's periodic images. Each functional takes the same structure, which r²SCAN+rVV10 in our DFT code relaxed, mostly from a learned potential's proposal. Each element's binding energies are tied to one measured line, so the functionals' agreement on their size shows little, and it's their changes between members that test them. The runs have a frozen core, and on our test molecules r²SCAN's 2p shifts of Al, Si, P and S were on average 6 to 7% larger than all-electron PySCF's, by up to 0.6 eV, and some metals' were off by as large a share or more. A small shift whose initial- and final-state parts nearly cancel can be off by a larger one. A member with unlike atoms of an element gives the sort that its note names. Unless the quantity names an element, that atom can be of another element from one member to the next, as the one that binds comes first. Outside metals each face has its own zero, its vacuum level, so a change of binding energy between faces includes that of their potentials, and spectra wouldn't show it as it stands. Members can differ in their site and coverage, and their own records have the known errors."], "members": [{"member": "TiI4", "note": "Its energy was slow to settle, probably as electrons drifted into a level that the hole pulls down, so every functional's value may include some or all of that transfer. Its values, but for PBEsol's, are from a second start, which stops sooner, with less transfer of electrons, and where a transfer is real the first may be the better.", "HSE06": 462.44, "PBEsol": 462.1}, {"member": "Ti(OMe)4", "note": "2p3/2 of Ti in C4H12O4Ti, bonded to 4 O, and to Cl of the surface; its own record has a doubt; its sort is unchecked against measurements. Its energy was slow to settle, probably as electrons drifted into a level that the hole pulls down, so every functional's value may include some or all of that transfer. Its values, but for PBEsol's, are from a second start, which stops sooner, with less transfer of electrons, and where a transfer is real the first may be the better.", "HSE06": 462.9, "PBEsol": 462.33}]}, {"quantity": "shift of the named atom's line from the free molecule's, in eV", "methods_and_checks": ["Plane-wave PAW DFT in VASP 6.6.1, as the difference of total energies with and without a core hole, corrected on a surface for the hole's periodic images. Each functional takes the same structure, which r²SCAN+rVV10 in our DFT code relaxed, mostly from a learned potential's proposal. Each element's binding energies are tied to one measured line, so the functionals' agreement on their size shows little, and it's their changes between members that test them. The runs have a frozen core, and on our test molecules r²SCAN's 2p shifts of Al, Si, P and S were on average 6 to 7% larger than all-electron PySCF's, by up to 0.6 eV, and some metals' were off by as large a share or more. A small shift whose initial- and final-state parts nearly cancel can be off by a larger one. A member with unlike atoms of an element gives the sort that its note names. Unless the quantity names an element, that atom can be of another element from one member to the next, as the one that binds comes first. Outside metals each face has its own zero, its vacuum level, so a change of binding energy between faces includes that of their potentials, and spectra wouldn't show it as it stands. Members can differ in their site and coverage, and their own records have the known errors."], "members": [{"member": "TiI4", "note": "Its energy was slow to settle, probably as electrons drifted into a level that the hole pulls down, so every functional's value may include some or all of that transfer. Its values, but for PBEsol's, are from a second start, which stops sooner, with less transfer of electrons, and where a transfer is real the first may be the better.", "HSE06": -0.63, "PBEsol": -0.72}, {"member": "Ti(OMe)4", "note": "2p3/2 of Ti in C4H12O4Ti, bonded to 4 O, and to Cl of the surface; counted from free Ti(OMe)4's Ti bonded to 4 O; its own record has a doubt; its sort is unchecked against measurements. Its energy was slow to settle, probably as electrons drifted into a level that the hole pulls down, so every functional's value may include some or all of that transfer. Its values, but for PBEsol's, are from a second start, which stops sooner, with less transfer of electrons, and where a transfer is real the first may be the better.", "HSE06": 0.07, "PBEsol": 0.01}]}, {"quantity": "shift from the substrate's own line, of a surface atom that the species has changed, in eV", "methods_and_checks": ["Plane-wave PAW DFT in VASP 6.6.1, as the difference of total energies with and without a core hole, corrected on a surface for the hole's periodic images. Each functional takes the same structure, which r²SCAN+rVV10 in our DFT code relaxed, mostly from a learned potential's proposal. Each element's binding energies are tied to one measured line, so the functionals' agreement on their size shows little, and it's their changes between members that test them. The runs have a frozen core, and on our test molecules r²SCAN's 2p shifts of Al, Si, P and S were on average 6 to 7% larger than all-electron PySCF's, by up to 0.6 eV, and some metals' were off by as large a share or more. A small shift whose initial- and final-state parts nearly cancel can be off by a larger one. A member with unlike atoms of an element gives the sort that its note names. Unless the quantity names an element, that atom can be of another element from one member to the next, as the one that binds comes first. Outside metals each face has its own zero, its vacuum level, so a change of binding energy between faces includes that of their potentials, and spectra wouldn't show it as it stands. Members can differ in their site and coverage, and their own records have the known errors."], "members": [{"member": "TiI4", "note": "2p3/2 of surface Si bonded to 3 Si, and to I of the species; its sort is unchecked against measurements", "r²SCAN": 0.62, "HSE06": 0.63, "PBEsol": 0.55}, {"member": "Ti(OMe)4", "note": "2p3/2 of surface Si bonded to 3 Si, and to O of the species; its sort is unchecked against measurements", "r²SCAN": 1.01, "HSE06": 1.03, "PBEsol": 0.9}], "agreement": {"all methods": {"on_each_member's_sign": {"agree": 2, "disagree": 0}, "on_each_pair's_order": {"agree": 1, "disagree": 0}}, "HSE06 against r²SCAN": {"on_each_member's_sign": {"agree": 2, "disagree": 0}, "on_each_pair's_order": {"agree": 1, "disagree": 0}, "mean_difference": 0.015, "mean_absolute_difference_as_percent_of_the_mean_size": 1.8, "mean_absolute_difference_in_changes_between_members_as_percent_of_their_mean_size": 2.6}, "PBEsol against r²SCAN": {"on_each_member's_sign": {"agree": 2, "disagree": 0}, "on_each_pair's_order": {"agree": 1, "disagree": 0}, "mean_difference": -0.09, "mean_absolute_difference_as_percent_of_the_mean_size": 11.0, "mean_absolute_difference_in_changes_between_members_as_percent_of_their_mean_size": 10.3}}}]}